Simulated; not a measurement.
{"formula": "MgPdO3", "space_group": "R3c", "property": "electric field gradients and quadrupole couplings", "method": {"name": "r²SCAN", "program": "dft", "known_error": "In our tests on 74 crystals, 83 quadrupole couplings of various elements lay typically 10% from the measured ones, and within 25% four times in five, though small ones can be far off."}, "notes": ["The gradients are for atoms at rest. Vzz is the tensor's principal value of largest size. A coupling is the size of eQVzz/h, for the isotope's tabulated quadrupole moment Q (Stone, IAEA, INDC(NDS)-0833, 2021)."], "caution": "The crystal's structure or ground state is in some doubt; see the notes after the results.", "values": {"sites": {"Mg": {"Vzz_1e21_V_per_m2": 0.84, "asymmetry": 0.0, "Vzz_axis": "along c", "isotope": "25Mg", "quadrupole_coupling_size_MHz": 4.03, "highest_NQR_line_MHz": 1.21}, "Pd": {"Vzz_1e21_V_per_m2": null}, "O": {"Vzz_1e21_V_per_m2": 14.1, "asymmetry": 0.78, "isotope": "17O", "quadrupole_coupling_size_MHz": 8.75, "highest_NQR_line_MHz": 2.4}}}, "structure": {"cell": {"a": 5.121, "c": 13.665}, "sites": [["Mg", "6a", 0, 0, 0], ["Pd", "6a", 0, 0, 0.2026], ["O", "18b", 0.0372, 0.3626, 0.2724]], "relaxed_in": "r²SCAN", "starting_structure": "a calculated one from the Open Quantum Materials Database"}, "ground_state": {"method": "r²SCAN", "program": "dft", "energy_above_hull_meV_per_atom": 33, "magnetic_order": "none"}, "notes_on_the_results": {"notes": ["In 10²¹ V/m², Vzz comes out as −1.15 (asymmetry 0.00) at Pd. That isn't given as a value, since it's what is left of large parts that cancel, on which our codes have disagreed.", "The remaining notes are on the crystal's structure and ground state.", "In our tests on compounds of Rh, Ir, Pd, Pt or Au with oxygen or a halogen, so narrow a gap in r²SCAN was typically 45 to 65% narrower than HSE06's, which may itself be too wide."]}, "run_times": {"this_property": ["r²SCAN single point with electric field gradients (10 atoms, 432 k-points): 11 s on 4 vCPUs (AMD EPYC)."]}}